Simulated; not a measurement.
{"formula": "KBiCl4", "space_group": "C2/c", "property": "refractive index and optical absorption", "method": {"name": "r²SCAN with spin–orbit coupling, by independent particles, with the shift that would give HSE06's gap without the coupling, and without excitons, local fields or phonons", "program": "dft", "known_error": "In our tests it missed 15 measured gaps of compounds of Tl, Pb or Bi by 0.4 eV on average, mostly too low, and eight refractive indices were 4% too high."}, "notes": ["Each transition is smeared by 0.1 eV, which limits how well an onset is placed.", "The remaining notes are on the crystal's structure and ground state.", "Without spin–orbit coupling, the gap in r²SCAN+rVV10 of a compound of Pb, Bi or Po can be far wider than the real one, as it is in PbTe and Bi₂Te₃.", "With spin–orbit coupling a gap in r²SCAN+rVV10 is usually too narrow, so it needn't be nearer the real one than the gap without."], "structure": {"cell": {"a": 7.554, "b": 17.817, "c": 6.363, "beta": 111.25}, "sites": [["K", "4e", 0, 0.1829, 0.25], ["Bi", "4e", 0, 0.4266, 0.25], ["Cl", "8f", 0.2178, 0.4479, 0.6925], ["Cl", "8f", 0.2375, 0.3243, 0.2229]], "relaxed_in": "r²SCAN+rVV10", "starting_structure": "a calculated one from the Alexandria database"}, "values": {"refractive_index_at_long_wavelengths": 1.87, "electronic_permittivity": 3.48, "refractive_index_at_589_nm": 1.94, "refractive_index_at_589_nm_by_polarisation": {"at 33° from a": 1.91, "along b": 1.96, "at 54° from c": 1.96}, "birefringence_at_long_wavelengths": 0.05, "birefringence_at_589_nm": 0.051, "abbe_number": 14, "onset_of_direct_absorption_at_1_per_μm_eV": 3.75, "onset_above_band_gap_eV": 0.05, "onset_of_direct_absorption_at_10_per_μm_eV": 3.76, "direct_absorption_at_589_nm_per_μm": 0, "efficiency_of_an_ideal_solar_cell_0.5_μm_thick_by_direct_absorption_percent": 0.4}, "ground_state": {"method": "r²SCAN+rVV10", "program": "dft", "energy_above_hull_meV_per_atom": 54, "magnetic_order": "none"}, "notes_on_the_results": {"notes": ["Every transition is moved up by 0.56 eV, which without the coupling would make the least direct gap 4.85 eV, as in HSE06. The coupling narrows r²SCAN's least direct gap by 1.10 eV, to 3.19 eV, which the shift makes 3.75 eV. It narrows r²SCAN's band gap by 1.15 eV, and the same change turns the 4.84 eV in HSE06 into 3.70 eV.", "Up to 11 eV, the mean ε₂, smoothed by 0.1 eV, has peaks of 3.1 at 4.2 eV, 5.3 at 5.7 eV, 4.0 at 6.6 eV and 4.5 at 7.3 eV.", "Without the coupling, by the same functional and shift, absorption would reach 1 per μm at 4.85 eV, which is 0.01 eV above its band gap of 4.84 eV; the index at 589 nm would be 1.88; the Abbe number would be 21.0; a film's efficiency would be 0.0%."]}, "run_times": {"this_property": ["r²SCAN single point, 2 runs (12 atoms): 14 s (24 k-points) and 18 s (108 k-points) on 4 vCPUs (AMD EPYC).", "r²SCAN single point with band energies (12 atoms, 24 k-points, bands at 84 k-points): 10 s on 16 vCPUs (AMD EPYC).", "r²SCAN single point with band energies, 2 runs (12 atoms, 24 k-points): 20 s (bands at 22 k-points) and 22 s (bands at 34 k-points) on 4 vCPUs.", "HSE06 single point with band energies (12 atoms, 20 k-points, bands at 6 k-points): 19 s on 16 vCPUs (Intel Xeon 6975P-C).", "r²SCAN+SOC single point with band energies (12 atoms, 24 k-points, with a search for the band edges over many further k-points): 13 s on 16 vCPUs (AMD EPYC).", "r²SCAN+SOC single point with independent-particle optics (12 atoms, 24 k-points, 648-point k-mesh for the optics, 242 bands): 5.8 min on 16 vCPUs (AMD EPYC).", "r²SCAN single point with independent-particle optics (12 atoms, 24 k-points, 648-point k-mesh for the optics, 121 bands): 49 s on 16 vCPUs (AMD EPYC).", "r²SCAN single point with independent-particle optics (12 atoms, 48 k-points, 24-point k-mesh for the optics, 121 bands, k·p interpolation between the k-points): 80 s on 4 vCPUs (AMD EPYC).", "Together these used 2.1 vCPU-hours."]}}